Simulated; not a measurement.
{"formula": "Li6V2OF11", "space_group": "P1", "property": "orbital make-up of the electronic states", "method": {"name": "r²SCAN+U (U = 1 eV on V), with Löwdin's projections of the states", "program": "our DFT code", "known_error": "In our tests on eleven compounds of Cr to Ni, VASP's U, which acts on other orbitals than our DFT code's, gave the d states 1 to 9 points more of the valence edge, in one made the lowest empty state another band's, and moved the d states' centre up by up to 0.4 eV and the anion's p down by up to 0.6 in the five where those were compared, while another choice of orbitals often changes a share by 10 to 60% of itself."}, "notes": ["Our DFT code projects the states on free atoms' orbitals, made orthogonal by Löwdin's method, and our own script averages over energy, so counts and shares are approximate.", "A shell's centre is the mean energy of the middle 80% of its filled states, over all its element's atoms, and its marks are the means around their 10% and 90% points. Its count includes its share of the bonds, so a formally empty shell has one too.", "What a shell has below the lowest energy that is counted, as in the 2s bands of N, O and F, is left out, so its count can be short.", "Energies are from the valence-band top, and states are counted down to −12 eV. A shell may have gaps between its marks, so its centre is a mean and needn't be a level. Weight in a distant band can pull a mark far out, and the centre too.", "The U lowers the filled states of the shell that it acts on and raises the empty ones, so these figures depend on its size.", "The shares of the highest filled and the lowest empty state are means over any states that are degenerate with them. Those within 0.3 eV can differ, since a flatter band nearby can outweigh that state.", "The rest of the states lies in shells that aren't named, such as most elements' outer s, or in no orbital, as between the atoms. Most metals' empty p shells aren't projected on, so their neighbours' counts and shares take in part of that weight.", "The remaining notes are on the crystal's structure and ground state.", "In our tests on five chlorides and bromides, the gap in r²SCAN with a U was up to 1.5 eV too narrow. We have tested no fluoride, whose gap may be several eV too narrow.", "r²SCAN+U can choose the wrong magnetic order, or give one to a crystal that really has none."], "caution": "The crystal's structure or ground state is in some doubt; see the notes after the results.", "structure": {"cell": {"a": 4.989, "b": 5.367, "c": 8.615, "alpha": 74.13, "beta": 89.45, "gamma": 62.81}, "sites": [["Li", "1a", 0, 0, 0], ["Li", "1a", 0.0826, 0.8461, 0.3588], ["Li", "1a", 0.3006, 0.4491, 0.7686], ["Li", "1a", 0.6055, 0.8412, 0.8812], ["Li", "1a", 0.766, 0.4642, 0.2809], ["Li", "1a", 0.8575, 0.3017, 0.6416], ["V", "1a", 0.315, 0.3626, 0.1315], ["V", "1a", 0.5492, 0.9249, 0.5254], ["O", "1a", 0.2848, 0.1593, 0.3116], ["F", "1a", 0.2737, 0.1651, 0.987], ["F", "1a", 0.2869, 0.1347, 0.6566], ["F", "1a", 0.3389, 0.6389, 0.9321], ["F", "1a", 0.3397, 0.6455, 0.2242], ["F", "1a", 0.3708, 0.668, 0.5599], ["F", "1a", 0.7261, 0.1471, 0.8196], ["F", "1a", 0.7554, 0.1632, 0.1605], ["F", "1a", 0.776, 0.14, 0.4771], ["F", "1a", 0.8336, 0.6581, 0.4179], ["F", "1a", 0.8381, 0.6463, 0.7231], ["F", "1a", 0.8869, 0.6337, 0.0802]], "relaxed_in": "r²SCAN+U (U = 1 eV on V)", "starting_structure": "a calculated one from the Materials Project"}, "values": {"filled_shells": {"V 3d": {"electrons_per_atom": 2.9, "centre_eV": -3.15, "lower_mark_eV": -6.1, "upper_mark_eV": 0.0}, "O 2p": {"electrons_per_atom": 4.8, "centre_eV": -3.95, "lower_mark_eV": -5.9, "upper_mark_eV": -2.9}, "F 2p": {"electrons_per_atom": 5.7, "centre_eV": -4.5, "lower_mark_eV": -6.0, "upper_mark_eV": -3.1}}, "shares_within_0.3_eV_of_the_valence_band_top_percent": {"V 3d": 82, "F 2p": 15, "O 2p": 2, "the rest": 1}, "shares_within_0.3_eV_of_the_conduction_band_bottom_percent": {"V 3d": 78, "O 2p": 12, "F 2p": 8, "the rest": 2}, "shares_of_the_highest_filled_state_percent": {"V 3d": 82, "F 2p": 16, "O 2p": 1, "the rest": 1}, "shares_of_the_lowest_empty_state_percent": {"V 3d": 76, "O 2p": 14, "F 2p": 7, "the rest": 3}, "other_spins_edge_below_the_valence_band_top_eV": 2.53, "other_spins_edge_above_the_conduction_band_bottom_eV": 0.97, "top_and_bottom_have_opposite_spins": false}, "ground_state": {"method": "r²SCAN+U", "program": "our DFT code", "energy_above_hull_meV_per_atom": 11, "magnetic_order": "ferromagnetic", "kind_of_order_is_decided_in_this_method": false}, "notes_on_the_results": {"notes": ["The remaining notes are on the crystal's structure and ground state.", "The magnetic order is undecided, since the lowest states are too close to rank with confidence.", "The electrons with a U may settle in several states, and this is the lowest that a search found in this cell."]}, "run_times": {"this_property": ["Our DFT code, r²SCAN+U single point with density of states (20 atoms, 108 k-points, 1,092-point k-mesh for the density of states, spin-polarised): 6.4 min on 16 vCPUs (Intel Xeon)."]}}